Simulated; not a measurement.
{"formula": "La2In3Bi3", "space_group": "Pmmm", "property": "band gap", "method": {"name": "HSE06, without phonons or spin–orbit coupling, but for the values that name the coupling", "program": "dft", "known_error": "In our tests HSE06 closed several narrow gaps, of up to 0.3 eV, and an optical one of 0.75 eV. A zero can also be false where the real crystal has a lower symmetry."}, "structure": {"cell": {"a": 4.865, "b": 4.966, "c": 9.564}, "sites": [["La", "2q", 0, 0, 0.2538], ["In", "1e", 0, 0.5, 0], ["In", "2t", 0.5, 0.5, 0.234], ["Bi", "1b", 0.5, 0, 0], ["Bi", "1d", 0.5, 0, 0.5], ["Bi", "1g", 0, 0.5, 0.5]], "relaxed_in": "r²SCAN+rVV10", "starting_structure": "a calculated one from the Alexandria database"}, "values": {"band_gap_eV": 0.0, "band_gap_with_spin_orbit_eV": 0.0}, "ground_state": {"method": "r²SCAN+rVV10", "program": "dft", "energy_above_hull_meV_per_atom": 24, "band_gap_eV": 0.0, "band_gap_with_spin_orbit_eV": 0.0, "magnetic_order": "none"}, "notes_on_the_results": {"notes": ["When HSE06 is made self-consistent with spin–orbit coupling, there is still no gap."]}, "run_times": {"this_property": ["HSE06 single point with band energies (8 atoms, 64 k-points, bands at 7 k-points): 29 s on 16 vCPUs (AMD EPYC).", "r²SCAN+SOC single point with band energies (8 atoms, 144 k-points, with a search for the band edges over many further k-points): 26 s on 16 vCPUs (AMD EPYC).", "HSE06+SOC single point with band energies (8 atoms, 64 k-points, bands at 2 k-points): 3.4 min on 32 vCPUs (AMD EPYC).", "r²SCAN single point, 2 runs (8 atoms): 7 s (48 k-points) and 20 s (392 k-points) on 4 vCPUs (AMD EPYC).", "r²SCAN single point with band energies (8 atoms, 196 k-points, bands at 195 k-points): 11 s on 16 vCPUs (AMD EPYC).", "Together these used 2.1 vCPU-hours."]}}